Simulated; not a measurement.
{"formula": "Ba2ScAlO5", "space_group": "Cm", "property": "piezoelectric response", "method": {"name": "r²SCAN, from the Berry phases and stresses of strained cells, the Born charges and the vibrations at Γ, at 0 K", "program": "dft", "known_error": "In our tests of r²SCAN on three crystals like wurtzite, d₃₃ was 2 to 20% from the measured one, and a soft crystal's coefficients, or those whose electrons' and atoms' parts largely cancel, can be much further off."}, "notes": ["The remaining notes are on the crystal's structure and ground state.", "The gap in r²SCAN is typically 20 to 30% too narrow, by our tests."], "values": {"largest_longitudinal_e_C_per_m2": null, "largest_longitudinal_d_pC_per_N": null, "largest_shear_d_pC_per_N": null, "size_of_hydrostatic_d_pC_per_N": null, "largest_longitudinal_g_mV_m_per_N": null, "largest_thickness_coupling_k2_percent": null, "largest_shear_thickness_coupling_k2_percent": null, "largest_clamped_film_e31f_C_per_m2": null, "largest_harvesting_figure_GPa": null, "e_C_per_m2": null, "d_pC_per_N": null}, "structure": {"cell": {"a": 10.069, "b": 5.774, "c": 14.472, "beta": 90.61}, "sites": [["Ba", "2a", 0, 0, 0], ["Ba", "2a", 0.0024, 0, 0.2993], ["Ba", "2a", 0.3193, 0, 0.1497], ["Ba", "2a", 0.3504, 0, 0.658], ["Ba", "2a", 0.667, 0, 0.8343], ["Ba", "2a", 0.6768, 0, 0.4601], ["Sc", "2a", 0.008, 0, 0.5373], ["Sc", "2a", 0.3309, 0, 0.9075], ["Sc", "2a", 0.3377, 0, 0.3909], ["Al", "2a", 0.6447, 0, 0.0516], ["Al", "2a", 0.647, 0, 0.2439], ["Al", "2a", 0.9906, 0, 0.7732], ["O", "2a", 0.1653, 0, 0.7881], ["O", "2a", 0.1976, 0, 0.5095], ["O", "2a", 0.489, 0, 0.9925], ["O", "2a", 0.4933, 0, 0.3026], ["O", "2a", 0.9226, 0, 0.6606], ["O", "4b", 0.1182, 0.2871, 0.1475], ["O", "4b", 0.2372, 0.2665, 0.9845], ["O", "4b", 0.242, 0.2673, 0.311], ["O", "4b", 0.4252, 0.2499, 0.8236], ["O", "4b", 0.4386, 0.2415, 0.4714]], "relaxed_in": "r²SCAN", "starting_structure": "a calculated one from the Alexandria database"}, "ground_state": {"method": "r²SCAN", "program": "dft", "energy_above_hull_meV_per_atom": 71, "magnetic_order": "none"}, "notes_on_the_results": {"notes": ["No reliable coefficients were found. A vibration at Γ is imaginary, at 51i cm⁻¹, so in r²SCAN the crystal would distort, unless zero-point motion or heat holds it. The response to a strain is given only at a minimum. That vibration's kinetic energy is 89% O. Moving the atoms along the vibration at 51i cm⁻¹ would lower the space group to P1."]}, "run_times": {"this_property": ["r²SCAN DFPT Γ-point phonons, permittivity and Born charges with their ground state (27 atoms, 50 k-points, further k-points of its own for the field's response): 3.8 min on 16 vCPUs (Intel Xeon)."]}}